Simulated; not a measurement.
{"property": "XPS core-level shifts at a defect", "host": "rhombohedral LaAlO₃", "formula": "LaAlO3", "space_group": "R-3c", "defect": "Hf on a site of Al next to a vacancy of Al", "symbol": "Hf_Al–v_Al(-2)", "charge": -2, "series": ["Core-level shifts of Hf in rhombohedral LaAlO₃", "Core-level shifts of the host's atoms around a guest on a site of Al next to a vacancy of Al in rhombohedral LaAlO₃"], "method": "Every value is calculated by DFT, and not measured, in the plane-wave PAW program VASP 6.6.1. The cell has 160 sites, on a lattice from r²SCAN in our DFT code, with one mean-value k-point, a cutoff of 410 eV and the PAW files Al_GW, Hf_sv_GW, La and O. The start is the lowest state of this charge in an earlier search of many sites, shapes and spins, in r²SCAN and HSE06. Its relaxation is in the meta-GGA r²SCAN, as a closed shell. That state's bonds, charges and core levels are used to choose at most three atoms, within 5.5 Å of the defect. On that structure, r²SCAN, the screened hybrid HSE06 and the GGA PBEsol give each one's binding energy as the difference of two total energies (ΔSCF), without and with a whole core hole. Its electron leaves the cell, the valence electrons relax, and the atoms and the other core electrons are held. The hole has no spin, and there is no spin–orbit coupling. Such an energy holds a constant of the PAW file, so only its shift is given, from a reference in the same supercell. Our own code aligns each cell with the perfect one by its far atoms' core levels, and takes out the potential of a charged defect's images, as Kumagai and Oba's point charges (Phys. Rev. B 89, 195205) in the crystal's calculated static permittivity. Bader charges are from critic2, with the smooth valence density summed in the whole density's basins, so they can differ from all-electron ones. The warm-ups start from neutral atoms' density, which in a charged cell draws a harmless warning from VASP's mixer (BRMIX).", "definitions": "A positive shift is to a higher binding energy. It's that between two peaks of one sample, with one Fermi level, in the limit of few defects. A defect that moves the Fermi level also moves all the peaks together, which isn't counted. A charged defect's own potential is counted, with no screening by free carriers or by a nearby defect of the other sign. The initial-state part is from the Kohn–Sham core level in the ground state, and the screening part is the rest, which is negative where the electrons screen the hole better than at the reference. The final state is the one that an SCF with a closed shell reached, and there are no satellites, widths or intensities. Few atoms lie beside a dilute defect, so a shift doesn't show that its peak could be seen. A small v is a vacancy.", "lab_check": "This method missed its lab check, whose mark was a mean miss of 25%. On 36 shifts of a host's atom with one or two known bonds changed, r²SCAN's mean miss was 0.63 eV, or 56% of the measured shifts' mean size (59% in HSE06 and 52% in PBEsol). Of the 34 that were measured at 0.3 eV or more, it gave 33 the right sign and 1 almost no shift, but it gave the smaller shift of Si–H in silicon the wrong sign. All are lines of O, C, Si, Ge or As, so no metal's line was checked, and none was measured at a lone defect in a bulk crystal. They are of the same bond at a surface, at an interface or in a film, where its strain, screening and charge differ. Our shift was too large in 13 of the 14 where our defect was charged (mostly O–H), and too small in 15 of the 22 where it was neutral. On 6 shifts between two forms of a guest, mostly in heavily doped or implanted samples, r²SCAN's mean miss was 2.55 eV (89%), with every sign right. Most of that miss is from two shifts in SiO₂ between forms of opposite charge, which it made about 2.5 times too large.", "known_error": "In our tests in r²SCAN, a cell about twice as large moved 35 shifts at 16 charged defects by a mean 0.02 eV (1.5% of their mean size) and at most 0.08, and 12 shifts at 6 neutral ones by a mean 0.04 eV (6%) and at most 0.15, at a deep defect in silicon. A cutoff of 600 eV with harder PAW files for the light elements moved 20 shifts by a mean 0.01 eV (0.7%). Like atoms' core levels in the perfect cells differ by up to 0.04 eV, and mostly by under 0.01, so a shift of under 0.1 eV means little. Searching 61 defects again, with three times the random moves, found a lower state at 7 of their 183 stable charges (4%).", "notes": ["In our tests on a few gas molecules, this PAW file for Hf, with its frozen core, made Hf 4f shifts from the HfO₂ molecule's line about 0.3 eV (19%) larger than all-electron ΔSCF's in PySCF."], "lines": [{"line": "Hf 4f", "atom": "Hf1", "which": "the defect's own Hf", "neighbours_in_r²SCAN": "6 O at 1.96 to 2.03 Å", "Bader_charge_in_r²SCAN_e": 2.49, "against": "the line of Hf_Al(+1) in the same crystal", "shift_eV": {"r²SCAN": -0.53, "HSE06": -0.55, "PBEsol": -0.51}, "agreement_between_methods": "The three methods agree on the sign. They span 0.04 eV, or 8% of their mean size.", "parts_in_r²SCAN_eV": {"initial_state": -0.51, "screening": -0.02}, "alignment_and_images_included_in_r²SCAN_eV": -0.42, "reference_sites_in_r²SCAN": [{"neighbours": "6 O at 2.02 Å", "Bader_charge_e": 2.52}]}, {"line": "O 1s", "atom": "O2", "which": "the O whose bonds the defect changes most, or one of several such, which is on or near a site of its own, 1.9 Å from the nearest part of the defect", "neighbours_in_r²SCAN": "1 Hf at 1.96 Å and 4 La at 2.36 to 2.96 Å", "Bader_charge_in_r²SCAN_e": -1.3, "against": "the line of O in the perfect crystal", "shift_eV": {"r²SCAN": -0.81, "HSE06": -0.79, "PBEsol": -0.78}, "agreement_between_methods": "The three methods agree on the sign. They span 0.03 eV, or 4% of their mean size.", "parts_in_r²SCAN_eV": {"initial_state": -0.43, "screening": -0.38}, "alignment_and_images_included_in_r²SCAN_eV": -0.23, "reference_sites_in_r²SCAN": [{"neighbours": "2 Al at 1.90 Å and 4 La at 2.52 to 2.85 Å", "Bader_charge_e": -1.55}]}, {"line": "O 1s", "atom": "O11", "which": "of the O at and around the defect, the one with the largest initial-state shift, which is on or near a site of its own, 2.1 Å from the nearest part of the defect", "neighbours_in_r²SCAN": "1 Al at 1.80 Å and 4 La at 2.38 to 2.73 Å", "Bader_charge_in_r²SCAN_e": -1.44, "against": "the line of O in the perfect crystal", "shift_eV": {"r²SCAN": -1.13, "HSE06": -1.13, "PBEsol": -1.06}, "agreement_between_methods": "The three methods agree on the sign. They span 0.07 eV, or 6% of their mean size.", "parts_in_r²SCAN_eV": {"initial_state": -0.95, "screening": -0.18}, "alignment_and_images_included_in_r²SCAN_eV": -0.22, "reference_sites_in_r²SCAN": [{"neighbours": "2 Al at 1.90 Å and 4 La at 2.52 to 2.85 Å", "Bader_charge_e": -1.55}]}], "structure_in_r²SCAN": {"shape": "One Hf lies on a 6-fold site of Al, with 6 O at 1.96 to 2.03 Å. A 6-fold site of Al is empty, 3.81 Å from the Hf.", "largest_force_eV_per_Å": 0.02, "triplet_above_the_closed_shell_at_this_structure_and_k_point_eV": 4.59, "nearest_and_most_shifted_atoms": {"columns": "atom, x, y and z (Å from the defect's middle), Bader charge (e), and initial-state shift (eV; Al 2p, Hf 4f, La 3d and O 1s) from its own site in the perfect crystal, or for one of the defect's own atoms from its reference", "rows": ["Hf1 -1.347 -0.782 1.099 +2.49 -0.51", "O2 -0.136 0.277 -0.026 -1.30 -0.43", "O3 0.236 -1.375 2.212 -1.46 +0.21", "O4 -1.073 -2.396 -0.093 -1.46 +0.21", "O5 -1.608 0.835 2.293 -1.46 +0.19", "O6 -2.919 -0.177 -0.032 -1.46 +0.19", "O7 -2.630 -1.853 2.254 -1.46 +0.18", "O8 2.898 1.449 -2.267 -1.44 -0.87", "O9 1.173 -0.936 -2.239 -1.44 -0.88", "O10 2.704 -0.203 0.113 -1.44 -0.87", "O11 0.004 1.772 -2.328 -1.44 -0.95", "O12 1.538 2.504 0.039 -1.44 -0.94", "La13 1.441 0.862 1.971 +2.13 -0.23", "La14 1.357 0.784 -4.177 +2.14 -0.25", "La15 1.349 3.724 -2.138 +2.13 -0.33", "La16 3.916 2.270 -0.095 +2.13 -0.30", "Al17 -1.375 2.359 -3.328 +2.51 -0.46", "Al18 1.350 -2.376 -3.320 +2.51 -0.46", "Al19 4.084 -0.794 1.123 +2.51 -0.46"]}, "references": {"Hf_Al(+1)": "One Hf lies on a 6-fold site of Al, with 6 O at 2.02 Å."}, "primitive_cell_Å": ["-2.6844 1.5498 4.3704", "-2.6844 -1.5498 -4.3704", "0.0000 -3.0997 4.3704"], "supercell_matrix": [[-1, 1, -1], [-1, 1, 3], [3, 1, -1]], "nearest_image_Å": 13.1}, "run_times": ["r²SCAN relaxation in VASP, with core levels and a triplet's single point, 2 runs (159 to 160 atoms): 1,157 to 1,846 s each on 16 vCPUs (AMD EPYC).", "r²SCAN relaxation of the perfect cell in VASP, with core levels (160 atoms): 335 s on 16 vCPUs (Intel Xeon).", "r²SCAN single point in VASP, and its Bader charges in critic2, 3 runs (159 to 160 atoms): 338 to 505 s each on 16 vCPUs (AMD EPYC, Intel Xeon).", "r²SCAN single points without a core hole and with each, in VASP, from a semilocal warm-up, 3 runs (159 to 160 atoms): 639 to 2,106 s each on 16 vCPUs (AMD EPYC, Intel Xeon).", "HSE06 single point without a core hole, in VASP, from a semilocal warm-up, 3 runs (159 to 160 atoms): 1,939 to 2,750 s each on 16 vCPUs (AMD EPYC).", "HSE06 single point with a core hole, in VASP, from a semilocal warm-up, 5 runs (159 to 160 atoms): 1,308 to 2,492 s each on 16 vCPUs (AMD EPYC, Intel Xeon).", "PBEsol single points without a core hole and with each, in VASP, from a semilocal warm-up, 3 runs (159 to 160 atoms): 439 to 952 s each on 16 vCPUs (AMD EPYC).", "PBEsol single point without a core hole, in VASP, from a semilocal warm-up (160 atoms): 353 s on 16 vCPUs (AMD EPYC)."]}